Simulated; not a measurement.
{"formula": "Sr2Mg5Ga3", "space_group": "P-4m2", "property": "electric field gradients and quadrupole couplings", "method": {"name": "r²SCAN", "program": "dft", "known_error": "In our tests on 74 crystals, 83 quadrupole couplings of various elements lay typically 10% from the measured ones, and within 25% four times in five, though small ones can be far off."}, "notes": ["The gradients are for atoms at rest. Vzz is the tensor's principal value of largest size. A coupling is the size of eQVzz/h, for the isotope's tabulated quadrupole moment Q (Stone, IAEA, INDC(NDS)-0833, 2021). A site's number counts its element's sites in the structure's order."], "caution": "Some of these results are doubtful; see the notes after them.", "structure": {"cell": {"a": 4.459, "c": 12.781}, "sites": [["Sr", "2g", 0, 0.5, 0.2837], ["Mg", "1a", 0, 0, 0], ["Mg", "1b", 0.5, 0.5, 0], ["Mg", "1c", 0.5, 0.5, 0.5], ["Mg", "2g", 0, 0.5, 0.8385], ["Ga", "1d", 0, 0, 0.5], ["Ga", "2g", 0, 0.5, 0.6248]], "relaxed_in": "r²SCAN", "starting_structure": "a calculated one from the Alexandria database"}, "values": {"sites": {"Sr": {"Vzz_1e21_V_per_m2": 3.14, "asymmetry": 0.77, "isotope": "87Sr", "quadrupole_coupling_size_MHz": 23.2, "highest_NQR_line_MHz": 3.67}, "Mg1": {"Vzz_1e21_V_per_m2": -0.72, "asymmetry": 0.0, "isotope": "25Mg", "quadrupole_coupling_size_MHz": 3.47, "highest_NQR_line_MHz": 1.04}, "Mg2": {"Vzz_1e21_V_per_m2": -0.8, "asymmetry": 0.0, "isotope": "25Mg", "quadrupole_coupling_size_MHz": 3.83, "highest_NQR_line_MHz": 1.15}, "Mg3": {"Vzz_1e21_V_per_m2": -1.03, "asymmetry": 0.0, "isotope": "25Mg", "quadrupole_coupling_size_MHz": 4.95, "highest_NQR_line_MHz": 1.48}, "Mg4": {"Vzz_1e21_V_per_m2": -1.53, "asymmetry": 0.01, "isotope": "25Mg", "quadrupole_coupling_size_MHz": 7.37, "highest_NQR_line_MHz": 2.21}, "Ga1": {"Vzz_1e21_V_per_m2": -0.97, "asymmetry": 0.0, "Vzz_axis": "along c", "isotope": "69Ga", "quadrupole_coupling_size_MHz": 4.03, "highest_NQR_line_MHz": 2.02}, "Ga2": {"Vzz_1e21_V_per_m2": 3.48, "asymmetry": 0.31, "Vzz_axis": "at right angles to c", "isotope": "69Ga", "quadrupole_coupling_size_MHz": 14.4, "highest_NQR_line_MHz": 7.32}}}, "ground_state": {"method": "r²SCAN", "program": "dft", "energy_above_hull_meV_per_atom": 89, "magnetic_order": "none"}, "notes_on_the_results": {"notes": ["By Löwdin's projections, Ga1's p orbital along the axis of Vzz holds 0.76 electrons, and the two across it 0.79 each on average; Ga2's p orbital along the axis of Vzz holds 0.79 electrons, and the two across it 1.02 each on average. These counts move charge from anions to cations, so they compare only between sites with like neighbours, and to about 0.03 electron. In our tests such counts followed large changes of a gradient, but not always those of about 10%.", "At Sr, Mg1, Mg2, Mg3 and Mg4, a coarser mesh of k-points may change the gradient by up to a quarter, or by 0.04 × 10²¹ V/m² where it is small.", "The remaining notes are on the crystal's structure and ground state.", "Another structure of this formula, one from Alexandria in space group Cmc2_1, lies 47 meV per atom below the crystal."]}, "run_times": {"this_property": ["r²SCAN single point with electric field gradients, 2 runs (10 atoms): 16 s (726 k-points) and 39 s (1,568 k-points) on 16 vCPUs (Intel Xeon).", "r²SCAN single point (10 atoms, 384 k-points): 55 s on 4 vCPUs (Intel Xeon).", "Together these used 18 vCPU-minutes."]}}